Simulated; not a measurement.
{"formula": "CeYbCuTe3", "space_group": "Cmcm", "property": "orbital make-up of the electronic states", "method": {"name": "r²SCAN+rVV10, with Löwdin's projections of the states", "program": "our DFT code", "known_error": "In our tests on 61 crystals, our DFT code and VASP agreed within 0.05 eV on a centre and 1 point on a share nine times in ten, but another choice of orbitals often changes a share by 10 to 60% of itself, and typically moves a centre by 0.1 eV, or by 0.3 for an early metal's d and 0.7 for a metal's p."}, "notes": ["Our DFT code projects the states on free atoms' orbitals, made orthogonal by Löwdin's method, and our own script averages over energy, so counts and shares are approximate.", "A shell's centre is the mean energy of the middle 80% of its filled states, over all its element's atoms, and its marks are the means around their 10% and 90% points. Its count includes its share of the bonds, so a formally empty shell has one too.", "Energies are from the valence-band top, and states are counted down to −12 eV, or −17 for Ce 5d, Yb 5d, Te 5s and Te 5p. A shell may have gaps between its marks, so its centre is a mean and needn't be a level. Weight in a distant band can pull a mark far out, and the centre too.", "The shares of the highest filled and the lowest empty state are means over any states that are degenerate with them. Those within 0.3 eV can differ, since a flatter band nearby can outweigh that state.", "The rest of the states lies in shells that aren't named, such as most elements' outer s, or in no orbital, as between the atoms. Most metals' empty p shells aren't projected on, so their neighbours' counts and shares take in part of that weight.", "The d shells of Ce and Yb are wide enough to take in part of the neighbours' states, so their weight in the filled states can be too high.", "The remaining notes are on the crystal's structure and ground state.", "r²SCAN puts ytterbium's filled 4f states too high, so the real gap may be much wider than r²SCAN's.", "With spin–orbit coupling a gap in r²SCAN+rVV10 is usually too narrow, so it needn't be nearer the real one than the gap without.", "r²SCAN+rVV10 can choose the wrong magnetic order, or give one to a crystal that really has none."], "caution": "The crystal's structure or ground state is in some doubt; see the notes after the results.", "values": {"filled_shells": {"Ce 5d": {"electrons_per_atom": 2.0, "centre_eV": null, "lower_mark_eV": null, "upper_mark_eV": -1.5}, "Ce 4f": {"electrons_per_atom": 1.3, "centre_eV": -0.56, "lower_mark_eV": -2.1, "upper_mark_eV": -0.4}, "Yb 5d": {"electrons_per_atom": 1.6, "centre_eV": null, "lower_mark_eV": null, "upper_mark_eV": -1.9}, "Yb 4f": {"electrons_per_atom": 13.9, "centre_eV": -0.06, "lower_mark_eV": -0.1, "upper_mark_eV": 0.0}, "Cu 3d": {"electrons_per_atom": 9.8, "centre_eV": -3.02, "lower_mark_eV": -4.0, "upper_mark_eV": -1.8}, "Te 5s": {"electrons_per_atom": 1.6, "centre_eV": -11.77, "lower_mark_eV": -12.2, "upper_mark_eV": -10.1}, "Te 5p": {"electrons_per_atom": 4.5, "centre_eV": -3.36, "lower_mark_eV": -5.0, "upper_mark_eV": -1.7}}, "shares_within_0.3_eV_of_the_valence_band_top_percent": {"Yb 4f": 98, "Ce 5d": 1}, "shares_within_0.3_eV_of_the_conduction_band_bottom_percent": {"Ce 5d": 39, "Ce 4f": 25, "Yb 5d": 13, "Yb 4f": 12, "Te 5p": 5, "Cu 3d": 2, "the rest": 5}, "shares_of_the_highest_filled_state_percent": {"Yb 4f": 97, "Te 5p": 2}, "shares_of_the_lowest_empty_state_percent": {"Ce 5d": 38, "Yb 4f": 32, "Yb 5d": 16, "Te 5p": 5, "Cu 3d": 3, "Ce 4f": 2, "the rest": 4}}, "structure": {"cell": {"a": 4.275, "b": 13.997, "c": 11.718}, "sites": [["Ce", "4a", 0, 0, 0], ["Yb", "4c", 0, 0.2418, 0.25], ["Cu", "4c", 0, 0.5267, 0.25], ["Te", "4c", 0, 0.9123, 0.25], ["Te", "8f", 0, 0.3499, 0.5816]], "relaxed_in": "r²SCAN+rVV10", "starting_structure": "a calculated one from the Open Quantum Materials Database"}, "ground_state": {"method": "r²SCAN+rVV10", "program": "our DFT code", "energy_above_hull_meV_per_atom": 80, "magnetic_order": "antiferromagnetic", "kind_of_order_is_decided_in_this_method": false}, "notes_on_the_results": {"notes": ["Part of Ce 5d lies far down, among the s bands, which pull its lower mark down to −9.8 eV, and can pull its centre too, which comes out at −3.70 eV, so neither is given as a value.", "Part of Yb 5d lies far down, among the s bands, which pull its lower mark down to −11.8 eV, and can pull its centre too, which comes out at −5.21 eV, so neither is given as a value.", "These states are calculated without spin–orbit coupling, which would split Ce 4f, Te 5p and Yb 4f, and could mix or swap the make-up of the band edges.", "The remaining notes are on the crystal's structure and ground state.", "r²SCAN leaves the 4f electron of trivalent Ce at the Fermi level, which can make an insulator a metal. A partly filled 4f shell has several states in r²SCAN, and a calculation can end in one that is up to 0.1 eV per atom above the lowest. r²SCAN binds trivalent Yb too weakly, by about 0.6 eV for each Yb atom beyond its usual error, and divalent YbCl₂ by 0.4, in our tests against measurement.", "The magnetic order is undecided, since the states that were compared may fill their orbitals differently."]}, "run_times": {"this_property": ["Our DFT code, r²SCAN+rVV10 single point with density of states (24 atoms, 60 k-points, 280-point k-mesh for the density of states, spin-polarised): 42 min on 16 vCPUs (Intel Xeon)."]}}